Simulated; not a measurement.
{"formula": "Zr2As3Se", "space_group": "P4mm", "property": "plasma frequency and Fermi velocity", "method": {"name": "r²SCAN", "program": "The DFT code and BoltzTraP2 26.3.1", "known_error": "In our tests on 28 metals, its plasma frequencies missed the measured ones by 13% in the median and were mostly too high, most of all in the magnets Fe and FeSn, at 1.7 and 2.6 times the measured."}, "notes": ["BoltzTraP2 interpolated the bands from 175 irreducible k-points. The sums over the Fermi surface are at 300 K, without spin–orbit coupling. The plasma frequency is Drude's, unscreened. All electrons are taken to have one mean free path λ, which isn't calculated. Correlations that make electrons heavier are left out."], "structure": {"cell": {"a": 3.804, "c": 8.093}, "sites": [["Zr", "1a", 0, 0, 0], ["Zr", "1b", 0.5, 0.5, 0.4695], ["As", "1a", 0, 0, 0.3575], ["As", "2c", 0.5, 0, 0.7363], ["Se", "1b", 0.5, 0.5, 0.1137]], "relaxed_in": "r²SCAN", "starting_structure": "a calculated one from the Materials Project"}, "values": {"plasma_frequency_eV": 4.79, "rms_fermi_velocity_1e5_m_per_s": 8.88, "resistivity_times_mean_free_path_1e-16_ohm_m2": 21.8, "lowest_plasma_frequency_eV": 1.24, "highest_plasma_frequency_eV": 5.8, "resistivity_times_mean_free_path_along_best_axis_1e-16_ohm_m2": 15.1, "resistivity_times_mean_free_path_along_worst_axis_1e-16_ohm_m2": 199}, "ground_state": {"method": "r²SCAN", "program": "dft", "energy_above_hull_meV_per_atom": 37, "magnetic_order": "none"}, "notes_on_the_results": {"notes": ["The plasma frequency is 5.80 eV in the ab plane and 1.24 along c, with a root mean square of 4.79. On their own k-mesh, these sums have 0.22 states per eV and atom at the Fermi level.", "The resistivity times λ is 15.1 × 10⁻¹⁶ Ω m² in the ab plane and 199 along c, with a harmonic mean of 21.8."]}, "run_times": {"this_property": ["r²SCAN single point with band energies, 2 runs (6 atoms, 384 k-points): 19 s (bands at 72 k-points) and 24 s (bands at 175 k-points) on 4 vCPUs (AMD EPYC).", "r²SCAN single point with band energies (6 atoms, 384 k-points, bands at 320 k-points): 14 s on 16 vCPUs (AMD EPYC).", "BoltzTraP2, band interpolation and Boltzmann transport, 2 runs (6 atoms, 4 bands): 7 s (72 irreducible k-points) and 8 s (175 irreducible k-points) on 4 vCPUs (AMD EPYC).", "Together these used 7.6 vCPU-minutes."]}}